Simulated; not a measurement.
{"property": "binding of a point defect to a dislocation", "host": "GaP", "host_structure": "zinc-blende", "dislocation": "90° Shockley partial", "burgers_vector": "1/6⟨112⟩, 2.23 Å long", "line": "⟨110⟩", "glide_plane": "{111}", "core": "Ga core", "form": "glide set, with the double-period reconstruction", "defect": "Ga vacancy", "series": ["Substitutes for Ga, and its vacancy, at the 90° Shockley partial (Ga core; double period) in GaP, by defect", "Ga vacancy at the dislocations of GaP, by dislocation"], "definition": "The defect's energy in the perfect crystal less that at its best place found at the core, each over the same cell without it, so that a positive value means attraction. The defect is defined by the atoms added and removed, and may take any shape. The main value has the Fermi level at the middle of each method's own gap, and on each side the charge that HSE06 makes stable there, among those found. The cores' own bands keep their filling.", "cell": "A periodic cell of 576 atoms, 15.4 Å long along the line, has two straight dislocations of opposite sign, joined by a ribbon of intrinsic stacking fault. Each lies 19 Å from the nearest other, and the cell was strained to cancel its mean stress, except along the line. The two cores are chemically unlike, and can carry opposite charges, which shifts each one's electrostatic potential. One dislocation takes the defect.", "method": "Plane-wave PAW DFT in our DFT code, at 0 K, with no vibrations or spin–orbit coupling. Every run has a cutoff of 330 eV (the middle of its fade, and below the program's default for many elements) and Gaussian smearing of 0.01 eV. r²SCAN relaxed the structures, at its own lattice. The values in HSE06 and a dielectric-dependent r²SCAN hybrid (10.7% exact exchange, which is 1/ε∞ in r²SCAN) are single points on those. Each supercell's energy follows our DFT code's search for lower electronic states, magnetic ones included. The reference is a perfect supercell of 576 atoms with the same length along the line. Forces are under 0.02 eV/Å, at the k-point (¼, ¼, ¼). Charged cells have Kumagai and Oba's correction, with r²SCAN's static permittivity (a mean of 11.4), and the two cells are aligned by the potential at the atoms farthest from the cores. A charge counts only where our own test finds its carriers bound to the defect, and not spread through the cell or along a core. A carrier that only a hybrid's own relaxation would trap is missed.", "search": "At the core the learned potential PET-MAD made 64 relaxations, from unlike sites and from random leaps. At each charge of the main search another learned potential relaxed 44 starts. In 160 more in all, a neighbour had filled the vacancy. DFT relaxed 38 structures: the lowest of those and some sites picked for their strain or bonding, and at other charges its own lowest and some with a bond opened, and some for their likeness to the crystal's best. The perfect crystal was searched likewise, with 22 in DFT.", "known_errors": "This kind of calculation missed its small check against measurements. In Si, r²SCAN binds neutral O 44% and neutral B 90% more strongly than measured, and neutral Au 53% more weakly, though measurements average over sites. A weaker check of sites, mostly against images of nitride alloys, passed with 9 of 10: in eight cases in GaN, AlN and diamond (four from one experiment) r²SCAN puts the solute on the observed side of the core, as its size alone would, and in GaN it picks the dislocation that gathers more Al, but not the one that gathers more Mg. Binding energies in other hosts, and the charge levels, are unchecked. In 15 repeats, a cell with 1.8 times the atoms changed r²SCAN's binding by 0.025 eV (3%) on average, and by up to 0.08 eV (20%) for a charged dopant in GaAs. In 5, a longer line changed it by 0.016 eV (1%) on average. In 29 random cases, two searches from different seeds, one twice as wide and neither with exchanges of atoms, gave main values within 0.05 eV in 25. For a vacancy and an interstitial in SiC they differed by 0.6 and 0.7 eV (19 and 66%). In 6 cases the energy at some charge differed by over 0.1 eV, so the other charges and the levels are less sure. On 67 bindings in 14 semiconductors, r²SCAN in VASP differed by 0.024 eV (2%) on average, and at most by 0.18 eV (43%), for Cu in InP. That leaves out five in which VASP ended in another spin state, and those in which it gave no value. In 58 tests of r²SCAN, PBEsol and RPBE on small cells, these settings gave forces within 0.5% of those at 600 eV with the default cores.", "doubts": ["A charged defect's binding here includes the electrostatic potential of a charged line, which depends on the distance to the other core, and in a real crystal on its screening."], "charge": {"at_the_core": 1, "in_the_perfect_crystal": -2}, "binding_energy_eV": {"r²SCAN": 1.85, "HSE06": 2.38, "dielectric-dependent r²SCAN hybrid": 2.05}, "agreement": "All find attraction. They span 0.53 eV, or 25% of their mean size.", "by_charge": {"+3": {"r²SCAN at the core": "4 P + 2 Ga at 2.13–2.60 Å from the defect's middle, 0.0 μB, but not stable while the clean core is neutral, so the core itself may hold these carriers", "r²SCAN in the perfect crystal": "1 P + 3 Ga at 2.30–2.83 Å from the defect's middle, 0.0 μB"}, "+2": {"r²SCAN at the core": "3 P + 1 Ga at 1.91–2.57 Å from the defect's middle, 1.0 μB, but not stable while the clean core is neutral, so the core itself may hold these carriers", "r²SCAN in the perfect crystal": "1 P + 3 Ga at 2.32–2.56 Å from the defect's middle, 1.0 μB"}, "+1": {"r²SCAN at the core": "3 P + 1 Ga at 1.99–2.58 Å from the defect's middle, 0.0 μB", "r²SCAN in the perfect crystal": "2 Ga + 1 P at 1.96–2.37 Å from the defect's middle, 0.0 μB", "binding_eV": {"r²SCAN": 2.67, "HSE06": 2.69}}, "0": {"r²SCAN at the core": "3 P + 1 Ga at 1.97–2.41 Å from the defect's middle, 1.0 μB", "r²SCAN in the perfect crystal": "3 Ga + 1 P at 1.92–2.35 Å from the defect's middle, 1.0 μB", "binding_eV": {"r²SCAN": 2.56}}, "−1": {"r²SCAN at the core": "3 P + 1 Ga at 1.96–2.34 Å from the defect's middle, 0.0 μB", "r²SCAN in the perfect crystal": "4 P at 2.20–2.24 Å from the defect's middle, 0.0 μB", "binding_eV": {"r²SCAN": 1.93, "HSE06": 2.23}}, "−2": {"r²SCAN at the core": "changes the other dislocation's bonds, probably by passing carriers to it", "r²SCAN in the perfect crystal": "4 P at 2.15–2.33 Å from the defect's middle, 1.0 μB"}, "−3": {"r²SCAN at the core": "4 P at 2.07–2.11 Å from the defect's middle, 0.0 μB, and metastable, as freeing carriers to a band gains 0.61 eV", "r²SCAN in the perfect crystal": "4 P at 2.14–2.15 Å from the defect's middle, 0.0 μB"}}, "charge_levels": {"about": "Transitions between the charges that count, in eV above the perfect crystal's valence edge, so with no shallow, hydrogen-like ones. HSE06 has only the charges that r²SCAN makes stable, or nearly so, in or near its gap, at the core or in the crystal. The core's are given only within the window in which the clean core stays neutral, as judged by the clean array's bands and by opening a bond to trap two carriers.", "r²SCAN": {"crystal's_gap": 1.85, "in_the_perfect_crystal": {"+3/+1": 0.11, "+1/−2": 0.65, "−2/−3": 0.9}, "window": [0.45, 1.27], "at_the_core": {"+1/−1": 1.06}, "binding_eV_with_the_Fermi_level_at_the_window's_ends": [2.67, 0.87]}, "HSE06": {"crystal's_gap": 2.23, "in_the_perfect_crystal": {"+3/+1": 0.37, "+1/−2": 1.01, "−2/−3": 1.12}, "window": [0.75, 1.72], "at_the_core": {"+1/−1": 1.38}, "binding_eV_with_the_Fermi_level_at_the_window's_ends": [2.69, 0.64]}}, "by_place": {"about": "r²SCAN's binding at each unlike place that it relaxed, with the charge −3 there and in the perfect crystal. It leaves out 8 where the defect didn't hold that charge or the other dislocation changed, which may be lower.", "columns": ["x from the core's middle (Å)", "y", "the clean site's volume (% over the crystal's)", "nearest atoms", "binding (eV)"], "rows": [[8.8, -8.9, 0.0, "4 P at 2.13–2.16 Å from the defect's middle", 0.04, "between the dislocations"], [2.1, 3.7, -3.0, "4 P at 2.07–2.11 Å from the defect's middle", -0.9]]}, "structures_in_r²SCAN": {"about": "Of the main states. Atoms are given in Å from the middle of the defect, with z along the line, and at the core y normal to {111}. The crystal's nearest neighbours are 2.36 Å apart.", "clean_core": {"period_ang": 7.71, "in_7.71_ang_of_line": {"rings_of_3_4_5_or_7_atoms": {"5": 4, "7": 8}, "atoms_without_their_four_usual_neighbours": {"Ga bonded to 1 Ga and 3 P": 4}}, "shortest_and_longest_bonds_ang": {"Ga–P": [2.31, 2.51], "Ga–Ga": [2.46, 2.46]}, "least_and_greatest_bond_angle_deg": [93, 137]}, "at_the_core": {"ang_from_the_core's_middle": 1.0, "side": "the extra half-plane's (compressed)", "clean_site's_Voronoi_volume_percent_over_the_crystal's": 1.6, "clean_site's_neighbours": {"Ga": 1, "P": 3}, "electron's_potential_energy_at_the_clean_site_over_the_far_atoms'_eV": 0.81, "nearest_atoms": "3 P + 1 Ga at 1.99–2.58 Å from the defect's middle", "ang_off_its_site": 0.04, "host_atoms_that_moved_over_0.3_bonds": 2, "moment_added_to_the_cell_muB": 0.0, "charge_correction_eV": 0.07, "atoms": ["P 0.68 -0.77 -1.71", "P 0.57 2.09 0.55", "Ga -1.83 -0.06 -1.37", "P 0.54 -0.80 2.40", "Ga -2.01 -0.05 2.48", "P -3.02 -0.91 0.54", "Ga -0.35 3.08 -1.33", "Ga 3.14 -0.06 -1.32", "Ga 0.64 -3.14 -1.43", "P -2.52 2.23 -1.39", "Ga -0.39 3.11 2.38", "Ga 2.62 3.09 0.56", "Ga 1.09 0.03 -3.95", "Ga 0.60 -3.18 2.52", "Ga 3.26 -0.04 2.49", "P 0.59 2.30 -3.37", "P -2.55 2.25 2.50"]}, "in_the_perfect_crystal": {"nearest_atoms": "4 P at 2.15–2.33 Å from the defect's middle", "ang_off_its_site": 0.0, "host_atoms_that_moved_over_0.3_bonds": 0, "moment_added_to_the_cell_muB": 1.0, "charge_correction_eV": 0.26, "atoms": ["P 0.02 2.15 -0.04", "P -2.02 -0.74 -0.04", "P 1.04 -0.73 1.75", "P 1.09 -0.77 -1.91", "Ga -1.05 3.08 1.81", "Ga -3.26 -0.04 1.81", "Ga 0.06 -0.04 3.74", "Ga 3.23 -0.04 1.95", "Ga 1.11 -3.04 1.95", "Ga 2.12 3.13 0.00", "Ga -3.30 -0.04 -1.84", "Ga -2.25 -3.04 0.00", "Ga -1.06 3.13 -1.84", "Ga 1.08 -3.11 -1.89", "Ga 3.30 0.02 -1.89", "Ga -0.02 0.01 -3.82"]}}, "run_times": ["r²SCAN relaxation of the host alone in the dipole's cell, with a search for lower electronic states, in our DFT code (576 atoms): 44 s on one H200.", "a search of a defect's sites and shapes, with the learned potential PET-MAD, 2 runs (576 atoms): 156 to 220 s each on 16 vCPUs (AMD EPYC, Intel Xeon).", "r²SCAN relaxation of the defect in the dipole's cell, with a search for lower electronic states, in our DFT code, 38 runs (575 atoms): 45 to 350 s each on one H100.", "relaxations with a learned potential, and not DFT, 24 runs (575 atoms): 3 to 15 s each on one shared H100.", "HSE06 single point of the defect in the dipole's cell, with a search for lower electronic states, in our DFT code, 5 runs (575 atoms): 86 to 107 s each on one H100.", "HSE06 single point of the host alone in the dipole's cell, with a search for lower electronic states, in our DFT code (576 atoms): 79 s on one H200.", "r²SCAN relaxation of carriers that the clean core traps, in the dipole's cell, with a search for lower electronic states, in our DFT code, 2 runs (576 atoms): 54 to 75 s each on one H200.", "HSE06 single point of carriers that the clean core traps, in the dipole's cell, with a search for lower electronic states, in our DFT code (576 atoms): 81 s on one H200.", "dielectric-dependent r²SCAN hybrid single point of the defect in the dipole's cell, with a search for lower electronic states, in our DFT code (575 atoms): 117 s on one H100.", "dielectric-dependent r²SCAN hybrid single point of the host alone in the dipole's cell, with a search for lower electronic states, in our DFT code (576 atoms): 105 s on one H200.", "r²SCAN relaxation of the host alone in the perfect supercell, with a search for lower electronic states, in our DFT code (576 atoms): 35 s on one H200.", "r²SCAN relaxation of the defect in the perfect supercell, with a search for lower electronic states, in our DFT code, 22 runs (575 atoms): 43 to 297 s each on one H100.", "HSE06 single point of the defect in the perfect supercell, with a search for lower electronic states, in our DFT code, 5 runs (575 atoms): 87 to 127 s each on one H100.", "HSE06 single point of the host alone in the perfect supercell, with a search for lower electronic states, in our DFT code (576 atoms): 79 s on one H200.", "dielectric-dependent r²SCAN hybrid single point of the defect in the perfect supercell, with a search for lower electronic states, in our DFT code (575 atoms): 131 s on one H100.", "dielectric-dependent r²SCAN hybrid single point of the host alone in the perfect supercell, with a search for lower electronic states, in our DFT code (576 atoms): 112 s on one H200."]}